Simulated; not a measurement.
{"formula": "ScCo2RhC", "space_group": "P4/mmm", "property": "plasma frequency and Fermi velocity", "method": {"name": "r²SCAN", "program": "The DFT code and BoltzTraP2 26.3.1", "known_error": "In our tests on 28 metals, its plasma frequencies missed the measured ones by 13% in the median and were mostly too high, most of all in the magnets Fe and FeSn, at 1.7 and 2.6 times the measured."}, "notes": ["BoltzTraP2 interpolated the bands from 3971 irreducible k-points. The sums over the Fermi surface are at 300 K, without spin–orbit coupling. The plasma frequency is Drude's, unscreened. All electrons are taken to have one mean free path λ, which isn't calculated. Correlations that make electrons heavier are left out.", "These are the figures of the magnetic order that is given, and can change much with that order.", "The remaining notes are on the crystal's structure and ground state.", "r²SCAN puts the magnetic metals Cr, Fe and Co too low in energy beside many of their compounds, so one that has been made can seem unstable, most of all where that element is among its competing phases.", "r²SCAN can give a metal moments that are too large, or that the real one lacks, and can choose the wrong order."], "caution": "Some of these results are doubtful; see the notes after them.", "structure": {"cell": {"a": 3.823, "c": 4.125}, "sites": [["Sc", "1a", 0, 0, 0], ["Co", "2e", 0, 0.5, 0.5], ["Rh", "1c", 0.5, 0.5, 0], ["C", "1d", 0.5, 0.5, 0.5]], "relaxed_in": "r²SCAN", "starting_structure": "a calculated one from the Alexandria database"}, "values": {"plasma_frequency_eV": 1.35, "rms_fermi_velocity_1e5_m_per_s": 2.19, "resistivity_times_mean_free_path_1e-16_ohm_m2": 66.1, "lowest_plasma_frequency_eV": 1.25, "highest_plasma_frequency_eV": 1.4, "resistivity_times_mean_free_path_along_best_axis_1e-16_ohm_m2": 60.5, "resistivity_times_mean_free_path_along_worst_axis_1e-16_ohm_m2": 81.4}, "ground_state": {"method": "r²SCAN", "program": "dft", "energy_above_hull_meV_per_atom": 150, "magnetic_order": "antiferromagnetic"}, "notes_on_the_results": {"notes": ["The plasma frequency is 1.40 eV in the ab plane and 1.25 along c, with a root mean square of 1.35. On their own k-mesh, these sums have 0.17 states per eV and atom at the Fermi level.", "The resistivity times λ is 60.5 × 10⁻¹⁶ Ω m² in the ab plane and 81.4 along c, with a harmonic mean of 66.1.", "In this method it has few carriers, whose number rests on a slight overlap of the bands, so these figures are only rough."]}, "run_times": {"this_property": ["r²SCAN single point with band energies, 11 runs (5 atoms, 1,400 k-points, spin-polarised): from 11 s (bands at 221 k-points) to 20 s (bands at 689 k-points) on 16 vCPUs, summing to 2.6 min.", "BoltzTraP2, band interpolation and Boltzmann transport, 3 runs (5 atoms): from 4 s (10 bands, 221 irreducible k-points) to 11 s (10 bands, 1,377 irreducible k-points) on 4 vCPUs (AMD EPYC), summing to 20 s.", "BoltzTraP2, band interpolation and Boltzmann transport (5 atoms, 10 bands, 3,971 irreducible k-points): 49 s on 32 vCPUs (Intel Xeon).", "Together these used 69 vCPU-minutes."]}}